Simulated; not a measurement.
{"formula": "TlPdF3", "space_group": "Pm-3m", "property": "magnetic ground state among collinear orders", "method": {"name": "r²SCAN", "program": "dft", "known_error": "On insulators without a U in our tests, it told rightly whether a magnet has a net moment or is an antiferromagnet in 124 of 135, missed measured ordered moments by 0.4 μB on average, and gave an order to 9 of 22 that really have none. Its competing phases and elements may have used any of our builds. Put on one zero, their energies agreed within 0.13 meV per atom in nine of ten, but about one magnetic run in fifty ended in another state."}, "notes": ["The moments are spins alone, and a site's is that within a sphere whose radius is about 0.4 of its atom's shortest bond.", "The values with spin–orbit coupling rest on a further run, with no atom moved and the spins started along c. All the others leave it out."], "caution": "Some of these results are doubtful; see the notes after them.", "values": {"magnetic_order": "antiferromagnetic", "kind_of_order_is_decided_in_this_method": true, "net_moment_μB_per_formula_unit": 0.0, "site_moments_μB": {"Pd": [1.23, -1.23]}, "with_spin_orbit": {"sizes_of_spin_moments_μB": {"Pd": 1.22}}, "without_it_on_the_same_k_points": {"sizes_of_spin_moments_μB": {"Pd": 1.23}}, "list_of_orders": [{"order": "the ground state's order (spins opposed in all of the Pd–Pd pairs at 4.28 Å)", "energy_meV_per_magnetic_atom": -384}, {"order": "spins opposed in 2/3 of the Pd–Pd pairs at 4.28 Å", "energy_meV_per_magnetic_atom": -261}, {"order": "spins opposed in 1/3 of the Pd–Pd pairs at 4.28 Å", "energy_meV_per_magnetic_atom": -124}, {"order": "parallel spins (0.3 μB on Pd)", "energy_meV_per_magnetic_atom": 0}]}, "structure": {"cell": {"a": 4.3}, "sites": [["Tl", "1a", 0, 0, 0], ["Pd", "1b", 0.5, 0.5, 0.5], ["F", "3c", 0, 0.5, 0.5]], "relaxed_in": "r²SCAN", "starting_structure": "a calculated one from the Materials Project"}, "ground_state": {"method": "r²SCAN", "program": "dft", "energy_above_hull_meV_per_atom": 0}, "notes_on_the_results": {"notes": ["By their coarse meshes of k-points, the list's energies can be several meV off.", "Spins are opposed in all of the Pd–Pd pairs at 4.30 Å and in none at 6.08 Å. The spins form alternating (111) layers, 2.5 Å apart. The pairs that F bridges at over 140° are Pd–F–Pd at 4.30 Å (180°), all opposed.", "This is the lowest state found from eight collinear starts. The list's distances and energies, per Pd, are from rougher runs with fewer k-points, on the structure relaxed from parallel spins. With the two compared states relaxed and with the full k-points, this state lies 393 meV per Pd below parallel spins. The list leaves out the state without moments, which lies at +4.9. In the list, the states at −124 and 0 are metals.", "Without a U, the gap in r²SCAN of a compound with moments on an open d shell can be several times too narrow."]}}